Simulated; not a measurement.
{"formula": "Ba2SrSc2O6", "space_group": "I4/mmm", "property": "Seebeck coefficient against doping and temperature", "of": {"carriers": "holes"}, "method": {"name": "Boltzmann equation at a constant relaxation time, on r²SCAN's bands with spin–orbit coupling", "program": "The DFT code and BoltzTraP2 26.3.1", "known_error": "In our only tests with gaps over 1 eV in r²SCAN, on three oxides and TiCoSb, whose gaps reach 2.2 eV, it fell short of all 14 measured coefficients, typically by a third. Our checks add no k-points between the lines that a note describes, so a value can occasionally be off by several times what they show, above all where many bands cross near an edge, as in a supercell."}, "notes": ["Each mass is that of one parabolic band with as many holes and the same conductivity or Seebeck coefficient.", "While one sign of carrier conducts, the coefficient depends on how the relaxation time changes with energy, and not on its length. The second set of values has scattering in proportion to the density of states, which in doped crystals missed measurements by more, nearly always falling short, and sometimes had the wrong sign.", "Doping only moves the Fermi level in the static crystal's bands, which is crude at 10²¹ per cm³. Phonon drag and polarons are left out, and whether the crystal can be so doped or so heated isn't calculated.", "The remaining notes are on the crystal's structure and ground state.", "The gap in r²SCAN is typically 20 to 30% too narrow, by our tests."], "caution": "Some of these results are doubtful; see the notes after them.", "structure": {"cell": {"a": 4.109, "c": 20.813}, "sites": [["Ba", "4e", 0, 0, 0.1801], ["Sr", "2a", 0, 0, 0], ["Sc", "4e", 0, 0, 0.4031], ["O", "4e", 0, 0, 0.3082], ["O", "8g", 0, 0.5, 0.079]], "relaxed_in": "r²SCAN", "starting_structure": "a calculated one from the Open Quantum Materials Database"}, "values": {"net_doping_per_cm3": [1e+18, 1e+19, 1e+20, 1e+21], "seebeck_coefficient_microvolt_per_K": {"300 K": [564, 365, 169, 52], "600 K": [640, 442, 247, 98], "900 K": [701, 503, 308, 144]}, "seebeck_coefficient_with_scattering_by_density_of_states_microvolt_per_K": {"300 K": [557, 358, 160, -9], "600 K": [605, 406, 207, 28], "900 K": [641, 443, 245, 65]}, "seebeck_coefficient_by_axis_microvolt_per_K": {"a": {"300 K": [564, 365, 169, 52], "600 K": [640, 442, 247, 98], "900 K": [701, 503, 308, 144]}, "c": {"300 K": [null, null, null, null], "600 K": [null, null, null, null], "900 K": [null, null, null, null]}}, "conductivity_over_relaxation_time_1e18_per_ohm_m_s": {"300 K": [0.02, 0.2, 2.0, 16], "600 K": [0.018, 0.18, 1.8, 15], "900 K": [0.017, 0.16, 1.6, 14]}, "conductivity_over_relaxation_time_by_axis_1e18_per_ohm_m_s": {"a": {"300 K": [0.03, 0.3, 3.0, 24], "600 K": [0.028, 0.28, 2.7, 22], "900 K": [0.025, 0.25, 2.4, 21]}, "c": {"300 K": [null, null, null, null], "600 K": [null, null, null, null], "900 K": [null, null, null, null]}}, "fermi_level_below_the_valence_band_top_eV": {"300 K": [-0.12, -0.06, 0.02, 0.19], "600 K": [-0.28, -0.16, -0.03, 0.17], "900 K": [-0.46, -0.28, -0.09, 0.14]}, "conductivity_mass_in_electron_masses": {"300 K": [1.4, 1.4, 1.4, 1.8], "600 K": [1.5, 1.5, 1.6, 1.9], "900 K": [1.7, 1.7, 1.7, 2.0]}, "seebeck_mass_in_electron_masses": {"300 K": [1.7, 1.7, 1.6, 1.8], "600 K": [1.6, 1.6, 1.5, 1.8], "900 K": [1.7, 1.7, 1.7, 1.9]}, "highest_power_factor_over_relaxation_time_1e10_W_per_m_K2_s": {"300 K": 5.7, "600 K": 14, "900 K": 29}, "doping_at_that_power_factor_per_cm3": {"300 K": 1e+20, "600 K": 9e+20, "900 K": 1e+21}, "seebeck_coefficient_at_that_power_factor_microvolt_per_K": {"300 K": 166, "600 K": 101, "900 K": 144}, "gap_of_these_bands_eV": 3.03}, "ground_state": {"method": "r²SCAN", "program": "dft", "energy_above_hull_meV_per_atom": 0, "magnetic_order": "none"}, "notes_on_the_results": {"notes": ["The bands have a gap of 3.03 eV, against a gap of 3.03 eV without spin–orbit coupling.", "Within 0.3 eV of their top, the valence bands have maxima at the zone-boundary point k = (0.5, 0.5, 0) (one valley) and at the zone-boundary point k = (0.5, 0.5, 0.5) (one valley, 0.17 eV lower). Here k is in the reciprocal axes of the conventional cell. Valleys with a barrier of under 15 meV between them count as one. Where two bands cross, the interpolation can make the crossing look like a valley.", "The sums count the calculated bands' states within 1.2 eV of the band edges, with BoltzTraP2's limit on the Fermi function's argument (fd._FD_XMAX) set to 60. For the second set, our script finds the mean squared velocity at each energy in bins of 0.005 meV, on up to eight randomly shifted k-meshes.", "BoltzTraP2 interpolated the bands from 159 k-points that symmetry leaves distinct, and misses further points near the edges by about 1 meV. The crystal's lattice planes lie up to 10.4 Å apart, so each k-point near a band edge was put on a line of 12 across the zone, at right angles to those planes. As a check, the sums were repeated with lines of half as many, and with a Fourier series that is smoother from one line to the next, each time with other random shifts. That changes the given tables of Seebeck coefficients and conductivities by 1% or less, with a coefficient's size taken as at least 86 μV/K and at most 500. Any that it changes by over 5%, or doesn't give, is null, as is an axis's coefficient wherever its conductivity is. So is any mass or power factor that rests on one, or itself changes by over 10%, or whose best doping isn't settled.", "The values without an axis are for grains of all orientations side by side. It can conduct under 5% as well along c as it does at best, so the coefficient there is of little use.", "The highest power factor is sought among the dopings of 10¹⁷ to 10²¹ per cm³ that give the coefficient the carriers' own sign, and leave the Fermi level within 0.5 eV of the gap. At 900 K it is still rising at one of those limits."]}, "run_times": {"this_property": ["r²SCAN+SOC single point with band energies, 2 runs (11 atoms, 64 k-points): 12 s (bands at 59 k-points) and 15 s (bands at 30 k-points) on 16 vCPUs (AMD EPYC).", "r²SCAN+SOC single point with band energies (11 atoms, 64 k-points, bands at 100 k-points): 55 s on 4 vCPUs (Intel Xeon).", "BoltzTraP2, band interpolation and Boltzmann transport, 3 runs (11 atoms, 7 bands): from 13 s to 20 s (both of those: 159 irreducible k-points) on 4 vCPUs (AMD EPYC), summing to 50 s.", "BoltzTraP2, band interpolation and search for valleys (11 atoms, 7 bands, 65 irreducible k-points): 2 s on 4 vCPUs (AMD EPYC).", "Together these used 14 vCPU-minutes."]}}